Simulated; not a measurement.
{"title": "First ligand exchange, on hydroxylated bixbyite In₂O₃(111), with 3.4 bridging OH per nm²: Ti(NMe₂)₄ binds at O–H and loses NMe₂ as HNMe₂", "sort": "first ligand exchange", "process": "Steps of this sort occur in a precursor's half-cycle of atomic layer deposition. These molecules and this surface are one of many combinations that were calculated for comparison, and need not be a working process.", "equation": "O–H* + Ti(NMe₂)₄ → O–Ti(NMe₂)₃* + HNMe₂", "notation": "A star marks what is bound to the surface. NMe₂ is dimethylamido.", "surface": "hydroxylated bixbyite In₂O₃(111), with 3.4 bridging OH per nm²", "molecules": ["Ti(NMe₂)₄, tetrakis(dimethylamido)titanium (TDMAT)", "HNMe₂, dimethylamine"], "series": [{"series": "on several surfaces: Ti(NMe₂)₄ binds at X–H and loses NMe₂ as HNMe₂", "what_changes": "the surface", "here": "hydroxylated bixbyite In₂O₃(111), with 3.4 bridging OH per nm²"}, {"series": "on hydroxylated bixbyite In₂O₃(111), with 3.4 bridging OH per nm²: M(NMe₂)₄ binds at O–H and loses NMe₂ as HNMe₂", "what_changes": "the central atom M", "here": "Ti"}, {"series": "on hydroxylated bixbyite In₂O₃(111), with 3.4 bridging OH per nm²: TiL₄ binds at O–H and loses L as HL", "what_changes": "the ligand L", "here": "NMe₂"}], "method": {"slab": "The slab was cut from the bulk crystal, with 3 trilayers, of which the lowest is held. Water was split on it, at places that were sought with the learned potential PET-MAD and ranked in r²SCAN+rVV10. Its back has the same ending, which is held too. The cell has r²SCAN+rVV10's own lattice constants. For this record DFT relaxed all but the 49 held atoms of the slab's 138 (In₄₈H₁₂O₇₈), in a periodic cell of 14.32 by 14.32 Å at 120° (1.78 nm²) that is 30 Å high.", "dft": "Plane-wave PAW DFT in our DFT code, with a cutoff of 540 eV (around which the plane waves fade out), the Γ point alone, Gaussian smearing of 0.01 eV and a dipole correction. Each gas is one molecule in a box, at the same cutoff. Structures were converged on r²SCAN+rVV10's own forces, to 0.03 eV/Å unless a doubt says otherwise, by our optimiser, in which a learned potential only chooses the next point. Each energy is then a single point with a search for lower electronic states, magnetic ones included. The values in HSE06-D3(BJ), rev-vdW-DF2 and RPBE are such single points on r²SCAN+rVV10's structures, and not those methods' own minima or saddles. RPBE has no dispersion term, so can put a state that dispersion binds, as it does a large adsorbed molecule, far too high.", "search": "Paths were searched with the potential PET-MAD (PET-MAD-S 1.6, learned from r²SCAN without spin), with D3(BJ) added. From 28 choices of reacting atoms it relaxed 224 poses with the bonds half made, tried to climb from 32 of them to saddles, and drove the bonds from 20 other starts, and found 38 paths, repeats included. The choices were of these sorts: at an OH bonded to two In, with that group's own hydrogen; at an OH bonded to three In, with that group's own hydrogen; at an OH bonded to three In, with the proton of a neighbour, an OH bonded to three In; at an OH bonded to three In, with the proton of a neighbour, an OH bonded to two In; at an OH bonded to two In, with the proton of a neighbour, an OH bonded to three In; at an O atom bonded to three In, with the proton of a neighbour, an OH bonded to two In; at an OH bonded to two In, with that group's own hydrogen, from a start that also touches an O atom bonded to four In; at an OH bonded to three In, with that group's own hydrogen, from a start that also touches an OH bonded to three In; and 2 more. A second learned potential made 192 further searches for saddles and relaxed 200 poses of the adsorbed gas. The path that is given began as the second potential's proposal. 10 of the lowest paths were then tried in DFT. The record gives one that runs downhill from the gas if there is one, and otherwise the lowest, preferring those without side reactions. Each saddle has a negative curvature in DFT, and was followed down on both sides. A lower path, or another reaction altogether, may exist. Any barrier between the gas and the path's start wasn't searched for in DFT.", "zero_point_terms": "They are harmonic, from the vibrations of 15 atoms at and around the reacting bonds, with all the others held. Each is for r²SCAN+rVV10's own states, and needn't suit a method whose value is between others. None is given for a value whose free molecule isn't wholly among those atoms.", "warnings": "The optimiser's points go through the program's interface for dynamics, which can warn of a trajectory's energy whenever the search jumps to an unrelated structure. A real change of electronic state at a given structure shows against its single point, and is then listed as a doubt."}, "known_errors": ["This sort of step missed our check against measurements. Against 4 measured apparent activation energies, of silanes with silica's OH and of water with Al–CH₃, with zero-point terms added, r²SCAN+rVV10 was off by 0.27 eV on average (31% of their mean size), and too low in 2. On the same structures the error was 0.26 eV (30%) in HSE06-D3(BJ), 0.28 eV (33%) in rev-vdW-DF2, 0.48 eV (56%) in RPBE. Of 5 differences over 0.3 eV between those cases, r²SCAN+rVV10 had the right sign in 3, and was off by 0.45 eV (55%) on average. One reference was measured in supercritical CO₂, and one is our slope through two measured rates. No barrier of a metal precursor, or on a nitride, was checked. As a rough test of energies, one molecule's ligand exchanges in r²SCAN+rVV10 released this share of a whole cycle's measured heat, which includes the film's condensation: 72% for Al₂O₃.", "In 97 random steps of this kind, searched with one potential, a second search with twice the tries found a path more than 0.1 eV lower, or one with no barrier, in 16, where barriers averaged 0.9 eV. Three slower ones hadn't ended, and neither search can find a mechanism that wasn't among its routes.", "On our structures, mostly of non-metals, VASP's single points repeated 133 of r²SCAN+rVV10's barriers to 0.008 eV on average (1% of their mean size), and 159 reaction energies to 0.012 eV (1%). A finer k-mesh moved such values by under 0.01 eV on average (under 1%), and by 0.17 eV at most.", "Energies are electronic ones, extrapolated to no smearing, with no zero-point, thermal or entropy terms and no spin–orbit coupling. They hold for this slab and coverage, and the slab's size wasn't varied for this case."], "doubts": ["Some of these results are doubtful; see the notes after them."], "reacting_bonds": {"site_and_mechanism": "at an OH bonded to two In, with that group's own hydrogen, from a start that also touches an O atom bonded to four In (as the search began, since a pair that it drew together doesn't meet on the path)", "bonds_to_form": ["H138–N150", "Ti139–O130"], "bonds_to_break": ["O130–H138"], "pairs_that_the_search_drew_together": ["Ti139–O99"], "bonds_free_to_break_or_stay": ["Ti139–N150"]}, "outcome": "One saddle was found on the path. The path's largest rise is from the path's end to the products apart.", "values": [{"quantity": "barrier", "definition": "The energy of the saddle less that of the adsorbed complex. The path itself starts 0.23 eV above the latter, and no barrier between those two was calculated.", "eV": {"r²SCAN+rVV10": 0.43, "HSE06-D3(BJ)": 0.34, "rev-vdW-DF2": 0.25, "RPBE": -0.06}, "agreement": "The slab's 3 methods with dispersion span 0.18 eV, or 42% of r²SCAN+rVV10's value. RPBE, without dispersion, has the opposite sign to r²SCAN+rVV10.", "zero_point_term_to_add_eV": {"r²SCAN+rVV10": -0.09}}, {"quantity": "saddle's energy from the gas", "definition": "The energy of the saddle less that of the reactants apart. It's negative where the saddle lies below the gas's level.", "eV": {"r²SCAN+rVV10": -1.32, "HSE06-D3(BJ)": -1.35, "rev-vdW-DF2": -0.88, "RPBE": 1.4}, "agreement": "The slab's 3 methods with dispersion agree on the sign, and span 0.47 eV, or 36% of r²SCAN+rVV10's value. RPBE, without dispersion, has the opposite sign to r²SCAN+rVV10."}, {"quantity": "reverse barrier", "definition": "The energy of the saddle less that of the path's end.", "eV": {"r²SCAN+rVV10": 1.27, "HSE06-D3(BJ)": 1.26, "rev-vdW-DF2": 1.23, "RPBE": 1.2}, "agreement": "The slab's 3 methods with dispersion span 0.04 eV, or 3% of r²SCAN+rVV10's value.", "zero_point_term_to_add_eV": {"r²SCAN+rVV10": -0.14}}, {"quantity": "largest rise", "definition": "Each method's own largest rise from one state to a later one, between the reactants and the products, among the states that it calculated. In r²SCAN+rVV10 it's from the path's end to the products apart.", "eV": {"r²SCAN+rVV10": 0.69, "HSE06-D3(BJ)": 0.55, "rev-vdW-DF2": 0.57, "RPBE": 1.46}, "agreement": "The slab's 3 methods with dispersion span 0.14 eV, or 20% of r²SCAN+rVV10's value."}, {"quantity": "adsorption energy", "definition": "The energy of the adsorbed complex less that of the reactants apart. It's negative where the gas binds. The value includes a change of the surface's own, in which In109–O130 parted. Only places near the reacting sites were searched.", "eV": {"r²SCAN+rVV10": -1.75, "HSE06-D3(BJ)": -1.69, "rev-vdW-DF2": -1.13, "RPBE": 1.46}, "agreement": "The slab's 3 methods with dispersion agree on the sign, and span 0.62 eV, or 35% of r²SCAN+rVV10's value. RPBE, without dispersion, has the opposite sign to r²SCAN+rVV10."}, {"quantity": "reaction energy", "definition": "The energy of the products apart less that of the reactants apart. It's negative where the step releases energy. The surface after was relaxed from this path's end, and may not be in its lowest form.", "eV": {"r²SCAN+rVV10": -1.9, "HSE06-D3(BJ)": -2.06, "rev-vdW-DF2": -1.53, "RPBE": -0.25}, "agreement": "The slab's 3 methods with dispersion agree on the sign, and span 0.53 eV, or 28% of r²SCAN+rVV10's value. RPBE, without dispersion, has the same sign as r²SCAN+rVV10."}, {"quantity": "reaction energy to the lowest product found", "definition": "The same equation's energy, to the lowest product of a separate search over sites and conformers, which a learned potential proposed and DFT relaxed. No path to that product was calculated. This case's series take this value. Its route or site, before it relaxed: at an OH bonded to two In, with the proton of a neighbour, an OH bonded to three In. In it O128 is bonded to H138, In108, In105 and In115; O130 is bonded to Ti139 and In115; H138 is bonded to O128; Ti139 is bonded to O130, N168, N150 and N159. It's the lower of the two in r²SCAN+rVV10, but in RPBE the product of the plain reaction energy lies lower.", "eV": {"r²SCAN+rVV10": -2.14, "HSE06-D3(BJ)": -2.26, "rev-vdW-DF2": -1.66, "RPBE": -0.15}, "agreement": "The slab's 3 methods with dispersion agree on the sign, and span 0.60 eV, or 28% of r²SCAN+rVV10's value. RPBE, without dispersion, has the same sign as r²SCAN+rVV10."}, {"quantity": "reaction energy before anything leaves", "definition": "The energy of the path's end less that of the reactants apart.", "eV": {"r²SCAN+rVV10": -2.59, "HSE06-D3(BJ)": -2.61, "rev-vdW-DF2": -2.11, "RPBE": 0.2}, "agreement": "The slab's 3 methods with dispersion agree on the sign, and span 0.50 eV, or 19% of r²SCAN+rVV10's value. RPBE, without dispersion, has the opposite sign to r²SCAN+rVV10."}, {"quantity": "desorption energy of what leaves", "definition": "The energy of the products apart less that of the path's end. It includes the surface's relaxation afterwards, and no barrier to it was searched for.", "eV": {"r²SCAN+rVV10": 0.69, "HSE06-D3(BJ)": 0.55, "rev-vdW-DF2": 0.57, "RPBE": -0.46}, "agreement": "The slab's 3 methods with dispersion agree on the sign, and span 0.14 eV, or 20% of r²SCAN+rVV10's value. RPBE, without dispersion, has the opposite sign to r²SCAN+rVV10."}], "rate_constants": {"about": "log₁₀ of rates in s⁻¹ over one saddle at one site, by harmonic transition-state theory. Each takes its method's energies, and r²SCAN+rVV10's quantum vibrations of the atoms that the zero-point terms cover, with those under 50 cm⁻¹ raised to that. The spread is that of the methods with dispersion. It isn't the whole error, since tunnelling, other paths, anharmonic motion and the other atoms' entropy are left out. None is given where a barrier is too low for the theory, or from a molecule that the method binds by under 3kT. They haven't been checked against measurements, and aren't rates of growth or etching.", "tables": [{"of": "From the adsorbed complex over the saddle. The molecule can desorb instead, so this doesn't rank gases by how readily they react. Another stretch of the step rises by more than this barrier, so the whole step can be slower.", "rates": [{"celsius": 100, "log10_per_second": {"r²SCAN+rVV10": 8.1, "HSE06-D3(BJ)": 9.3, "rev-vdW-DF2": 10.5, "RPBE": null}, "spread_in_decades": 2.4}, {"celsius": 200, "log10_per_second": {"r²SCAN+rVV10": 9.1, "HSE06-D3(BJ)": 10.0, "rev-vdW-DF2": 11.0, "RPBE": null}, "spread_in_decades": 1.9}, {"celsius": 300, "log10_per_second": {"r²SCAN+rVV10": 9.8, "HSE06-D3(BJ)": 10.5, "rev-vdW-DF2": 11.3, "RPBE": null}, "spread_in_decades": 1.5}, {"celsius": 400, "log10_per_second": {"r²SCAN+rVV10": 10.2, "HSE06-D3(BJ)": 10.9, "rev-vdW-DF2": 11.6, "RPBE": null}, "spread_in_decades": 1.4}]}, {"of": "Backwards from the path's end over the saddle. The molecule can desorb instead, so this doesn't rank gases by how readily they react.", "rates": [{"celsius": 100, "log10_per_second": {"r²SCAN+rVV10": -2.5, "HSE06-D3(BJ)": -2.3, "rev-vdW-DF2": -1.9, "RPBE": null}, "spread_in_decades": 0.6}, {"celsius": 200, "log10_per_second": {"r²SCAN+rVV10": 0.8, "HSE06-D3(BJ)": 1.0, "rev-vdW-DF2": 1.3, "RPBE": null}, "spread_in_decades": 0.5}, {"celsius": 300, "log10_per_second": {"r²SCAN+rVV10": 3.0, "HSE06-D3(BJ)": 3.1, "rev-vdW-DF2": 3.4, "RPBE": null}, "spread_in_decades": 0.4}, {"celsius": 400, "log10_per_second": {"r²SCAN+rVV10": 4.5, "HSE06-D3(BJ)": 4.6, "rev-vdW-DF2": 4.8, "RPBE": null}, "spread_in_decades": 0.3}]}]}, "states": {"about": "All of these are r²SCAN+rVV10's, unless a key names another method. An atom's number is its place in the cell, and a bonded neighbour is any atom within about 1.3 times the sum of the covalent radii, which at a saddle can be a mere contact. Energies count from the surface before the step, with any arriving gas far away. An imaginary wavenumber is from DFT's curvature along a direction that the optimiser's model gave, so its size is a lower limit. Stiff vibrations are the harmonic ones above 1300 cm⁻¹, of the atoms around the reacting bonds alone. A slab's gap and edges are those of the whole thin slab at its k-points, surface states and underside included, so they aren't the material's own. Where a molecule has no bound empty level, its LUMO is a state of its box. The dipole is the whole cell's, and is positive where its positive end is on top.", "in_order": [{"state": "the surface before the step", "is": "a minimum", "lengths_Å": {"O130–H138": 0.96}, "stiff_vibrations_per_cm": [3833], "bonded_neighbours_Å": {"O99": "In104 2.07, In102 2.21, In109 2.27, In76 2.37", "O130": "H138 0.96, In115 2.25, In109 2.29", "H138": "O130 0.96"}, "bader_charges_e": {"O99": -1.28, "O130": -1.25, "H138": 0.55}, "gap_eV": {"r²SCAN+rVV10": 1.77, "HSE06-D3(BJ)": 2.74}, "band_edges_from_the_vacuum_eV": {"r²SCAN+rVV10": {"highest_filled": -5.77, "lowest_empty": -4.0}, "HSE06-D3(BJ)": {"highest_filled": -6.43, "lowest_empty": -3.69}}, "dipole_e_Å": 0.02}, {"state": "the arriving gas", "is": "a molecule of TiC₈H₂₄N₄", "lengths_Å": {"Ti139–N150": 1.91}, "bonded_neighbours_Å": {"Ti139": "N150 1.91, N159 1.91, N168 1.91, N141 1.91", "N150": "C149 1.44, C151 1.45, Ti139 1.91"}, "bader_charges_e": {"Ti139": 2.07, "N150": -1.22}, "homo_lumo_gap_eV": {"r²SCAN+rVV10": 3.46, "HSE06-D3(BJ)": 4.55}}, {"state": "the adsorbed complex", "is": "a minimum off the path, the lowest that was found with the gas whole, which may lie at another site", "energy_eV": -1.75, "lengths_Å": {"Ti139–N150": 2.0, "Ti139–O130": 2.05, "N141–In109": 2.36}, "stiff_vibrations_per_cm": [3731], "bonded_neighbours_Å": {"In109": "O118 2.14, O95 2.16, O122 2.22, O84 2.26, O99 2.28, N141 2.36", "O130": "H138 0.97, Ti139 2.05, In115 2.20", "Ti139": "N159 1.96, N168 1.96, N150 2.00, N141 2.10, O130 2.05", "N141": "C140 1.48, C142 1.48, Ti139 2.10, In109 2.36", "N150": "C151 1.46, C149 1.47, Ti139 2.00, In104 2.59"}, "bader_charges_e": {"In109": 1.92, "O130": -1.25, "Ti139": 2.13, "N141": -1.17, "N150": -1.2, "sum over the atoms from the gas": 0.1}, "gap_eV": {"r²SCAN+rVV10": 1.05, "HSE06-D3(BJ)": 1.9}, "dipole_e_Å": 0.25, "other_bonds_since_the_reactants": "In104–N150 and In109–N141 formed, and In109–O130 parted"}, {"state": "the path's start", "is": "a minimum", "energy_eV": -1.51, "lengths_Å": {"H138–N150": 2.32, "Ti139–O130": 2.03, "O130–H138": 0.97, "Ti139–O99": 4.43, "Ti139–N150": 1.99}, "stiff_vibrations_per_cm": [3723], "bonded_neighbours_Å": {"O99": "In104 2.14, In102 2.20, In109 2.22, In76 2.24", "O130": "H138 0.97, Ti139 2.03, In109 2.31", "H138": "O130 0.97", "Ti139": "N168 1.90, N141 1.92, N150 1.99, N159 2.30, O130 2.03", "N150": "C151 1.44, C149 1.45, Ti139 1.99"}, "bader_charges_e": {"O99": -1.29, "O130": -1.25, "H138": 0.56, "Ti139": 2.13, "N150": -1.18, "sum over the atoms from the gas": 0.07}, "gap_eV": {"r²SCAN+rVV10": 0.56, "HSE06-D3(BJ)": 1.37}, "dipole_e_Å": 0.16, "other_bonds_since_the_reactants": "In104–N159 formed, and Ti139–N159 lengthened by over a fifth, and In115–O130 parted"}, {"state": "the saddle", "is": "a saddle", "energy_eV": -1.32, "lengths_Å": {"H138–N150": 1.52, "Ti139–O130": 2.0, "O130–H138": 1.08, "Ti139–O99": 4.27, "Ti139–N150": 2.13}, "angles_deg": {"O130–H138–N150": 142, "Ti139–N150–H138": 67, "H138–O130–Ti139": 78, "N150–Ti139–O130": 73}, "imaginary_wavenumber_per_cm": 363, "stiff_vibrations_per_cm": [1314, 2009], "bonded_neighbours_Å": {"O99": "In104 2.14, In102 2.20, In109 2.22, In76 2.26", "O130": "H138 1.08, Ti139 2.00, In109 2.38, In115 2.48", "H138": "O130 1.08, Ti139 2.07", "Ti139": "N168 1.89, N141 1.90, N150 2.13, N159 2.22, O130 2.00, H138 2.07", "N150": "C149 1.45, C151 1.45, Ti139 2.13"}, "bader_charges_e": {"O99": -1.29, "O130": -1.29, "H138": 0.57, "Ti139": 2.13, "N150": -1.21}, "gap_eV": {"r²SCAN+rVV10": 0.78, "HSE06-D3(BJ)": 1.66}, "dipole_e_Å": 0.4, "other_bonds_since_the_reactants": "In104–N159 formed"}, {"state": "the path's end", "is": "a minimum", "energy_eV": -2.59, "lengths_Å": {"H138–N150": 1.03, "Ti139–O130": 1.77, "O130–H138": 2.48, "Ti139–O99": 4.11, "Ti139–N150": 2.48}, "stiff_vibrations_per_cm": [1524, 3290], "bonded_neighbours_Å": {"O99": "In104 2.13, In102 2.20, In109 2.22, In76 2.26", "O130": "Ti139 1.77, In115 2.28, In109 2.39", "H138": "N150 1.03", "Ti139": "O130 1.77, N168 1.91, N141 1.95, N159 2.20, N150 2.48", "N150": "H138 1.03, C151 1.46, C149 1.47, Ti139 2.48"}, "bader_charges_e": {"O99": -1.28, "O130": -1.19, "H138": 0.41, "Ti139": 2.13, "N150": -1.09}, "gap_eV": {"r²SCAN+rVV10": 1.09, "HSE06-D3(BJ)": 1.94}, "dipole_e_Å": 0.45, "other_bonds_since_the_reactants": "In104–N159 formed"}, {"state": "the surface after the step", "is": "a minimum", "lengths_Å": {"Ti139–O130": 1.73, "Ti139–O99": 3.98}, "bonded_neighbours_Å": {"O99": "In104 2.14, In102 2.21, In109 2.22, In76 2.31", "O130": "Ti139 1.73, In115 2.13", "Ti139": "O130 1.73, N168 1.89, N141 1.93, N159 2.08"}, "bader_charges_e": {"O99": -1.28, "O130": -1.18, "Ti139": 2.1}, "gap_eV": {"r²SCAN+rVV10": 1.23, "HSE06-D3(BJ)": 2.11}, "band_edges_from_the_vacuum_eV": {"r²SCAN+rVV10": {"highest_filled": -5.0, "lowest_empty": -3.77}, "HSE06-D3(BJ)": {"highest_filled": -5.61, "lowest_empty": -3.5}}, "dipole_e_Å": 0.21, "other_bonds_since_the_reactants": "In104–N159 formed, and In109–O130 parted"}, {"state": "the leaving gas", "is": "a molecule of C₂H₇N", "lengths_Å": {"H138–N150": 1.01}, "stiff_vibrations_per_cm": [1477, 3516], "bonded_neighbours_Å": {"H138": "N150 1.01", "N150": "H138 1.01, C149 1.45, C151 1.45"}, "bader_charges_e": {"H138": 0.34, "N150": -1.03}, "homo_lumo_gap_eV": {"r²SCAN+rVV10": 5.15, "HSE06-D3(BJ)": 5.61}}]}, "structures": {"about": "Positions in Å of the reacting groups and the atoms that hold them, with the vacuum along +z. The slab is periodic in its plane, so two bonded atoms may be printed a cell apart. The minima and saddles are r²SCAN+rVV10's.", "the path's start": "In76 0.28 10.46 11.47; O99 0.33 10.27 13.71; In102 -1.78 9.69 13.93; In104 2.05 9.10 14.20; In109 0.07 12.41 14.25; In115 3.79 12.61 14.31; O130 1.57 11.98 15.95; H138 1.70 12.90 16.21; Ti139 2.20 11.05 17.65; C140 4.01 10.28 19.70; N141 3.70 10.05 18.30; C142 4.71 9.23 17.69; H143 3.95 9.35 20.28; H144 5.03 10.67 19.83; H145 3.33 11.02 20.14; H146 5.71 9.71 17.72; H147 4.47 9.00 16.65; H148 4.83 8.27 18.21; C149 2.31 14.00 18.17; N150 3.08 12.78 18.08; C151 4.49 13.09 18.14; H152 2.53 14.69 17.34; H153 1.24 13.80 18.18; H154 2.54 14.55 19.10; H155 5.09 12.18 18.15; H156 4.74 13.66 19.05; H157 4.80 13.72 17.28; C158 1.86 7.95 17.05; N159 1.49 9.23 16.42; C160 0.03 9.28 16.51; H161 2.91 7.73 16.91; H162 1.29 7.12 16.60; H163 1.63 7.96 18.12; H164 -0.37 10.26 16.22; H165 -0.45 8.50 15.88; H166 -0.31 9.08 17.54; C167 0.62 10.31 20.08; N168 0.71 11.02 18.84; C169 -0.49 11.79 18.57; H170 1.49 9.66 20.24; H171 0.54 10.99 20.94; H172 -0.27 9.66 20.10; H173 -0.44 12.30 17.61; H174 -1.37 11.13 18.55; H175 -0.66 12.54 19.36", "the saddle": "In76 0.29 10.47 11.47; O99 0.34 10.28 13.72; In102 -1.77 9.70 13.92; In104 2.06 9.10 14.19; In109 0.12 12.42 14.25; In115 3.73 12.58 14.36; O130 1.84 11.92 15.82; H138 2.07 12.74 16.48; Ti139 1.99 10.99 17.58; C140 3.81 10.65 19.71; N141 3.56 10.25 18.34; C142 4.65 9.46 17.81; H143 3.84 9.78 20.38; H144 4.77 11.17 19.80; H145 3.03 11.33 20.07; H146 5.61 10.01 17.86; H147 4.47 9.17 16.77; H148 4.80 8.54 18.39; C149 1.61 13.97 18.58; N150 2.49 13.04 17.90; C151 3.87 13.45 18.07; H152 1.86 15.01 18.30; H153 0.57 13.81 18.30; H154 1.69 13.90 19.68; H155 4.55 12.74 17.60; H156 4.16 13.51 19.14; H157 4.05 14.44 17.62; C158 1.88 7.94 17.08; N159 1.44 9.18 16.43; C160 -0.03 9.12 16.47; H161 2.96 7.81 16.98; H162 1.40 7.06 16.62; H163 1.62 7.94 18.15; H164 -0.48 10.07 16.17; H165 -0.42 8.32 15.82; H166 -0.39 8.89 17.48; C167 0.44 10.24 20.05; N168 0.52 10.91 18.77; C169 -0.73 11.55 18.42; H170 1.37 9.70 20.26; H171 0.26 10.95 20.87; H172 -0.38 9.51 20.06; H173 -0.68 12.04 17.44; H174 -1.55 10.82 18.37; H175 -1.01 12.31 19.16", "the path's end": "In76 0.29 10.47 11.47; O99 0.34 10.27 13.72; In102 -1.76 9.70 13.93; In104 2.06 9.11 14.21; In109 0.14 12.42 14.24; In115 3.71 12.56 14.36; O130 1.97 11.91 15.70; H138 3.30 13.70 16.79; Ti139 2.15 11.18 17.30; C140 3.83 10.70 19.52; N141 3.76 10.43 18.10; C142 4.81 9.51 17.72; H143 3.67 9.79 20.12; H144 4.81 11.11 19.81; H145 3.08 11.44 19.83; H146 5.81 9.95 17.84; H147 4.69 9.17 16.69; H148 4.79 8.61 18.35; C149 1.98 14.39 18.11; N150 3.04 13.44 17.75; C151 4.25 13.69 18.54; H152 2.35 15.43 18.08; H153 1.15 14.30 17.41; H154 1.62 14.17 19.12; H155 5.02 12.97 18.27; H156 4.04 13.58 19.60; H157 4.63 14.71 18.37; C158 1.95 8.05 17.16; N159 1.48 9.26 16.47; C160 0.02 9.23 16.55; H161 3.02 7.92 17.02; H162 1.46 7.15 16.76; H163 1.74 8.10 18.24; H164 -0.43 10.16 16.19; H165 -0.40 8.38 15.97; H166 -0.32 9.09 17.58; C167 0.45 10.78 19.70; N168 0.63 11.46 18.43; C169 -0.54 12.22 18.07; H170 1.26 10.08 19.90; H171 0.39 11.49 20.54; H172 -0.49 10.20 19.70; H173 -0.41 12.75 17.12; H174 -1.42 11.57 17.95; H175 -0.79 12.97 18.83"}, "notes_on_the_results": {"doubts": ["By the path's start, In104–N159 formed, and Ti139–N159 lengthened by over a fifth too. The equation doesn't show that, and the energies include it.", "Another proposed path, which might be lower, came to nothing in DFT. The path has a hump, at which no saddle was found.", "One of the potential's lowest adsorbed complexes reacted as DFT relaxed it, by this step or another, so there may be a way with no barrier, or a deeper well before the saddle."]}, "run_times": ["search for the step's paths with the learned potential PET-MAD and D3(BJ) (175 atoms): 9,184 s on 16 vCPUs (AMD EPYC).", "first guesses at the step's saddles with the learned potential PET-MAD and D3(BJ) (175 atoms): 1,141 s on 16 vCPUs (AMD EPYC).", "searches for saddles and their ends with a learned potential, and not DFT, 3 runs (175 atoms): 27 to 354 s each on one shared H100.", "turning groups about their bonds, with no energies: 5 s on 4 vCPUs (AMD EPYC).", "relaxations with a learned potential, and not DFT, 2 runs (165 to 175 atoms): 36 to 44 s each on one shared H100.", "checks of the proposed structures with the learned potential PET-MAD and D3(BJ), 2 runs (175 atoms): 104 to 497 s each on 8 vCPUs (AMD EPYC, Intel Xeon).", "r²SCAN+rVV10 relaxation in our DFT code, with the learned potential PET-MAD choosing the steps, 10 runs (138 to 175 atoms): 40 to 1,009 s each on 16 vCPUs (AMD EPYC, Intel Xeon).", "r²SCAN+rVV10 single point in our DFT code, with a search for lower electronic states, 13 runs (138 to 175 atoms): 127 to 503 s each on 16 vCPUs (AMD EPYC, Intel Xeon).", "r²SCAN+rVV10 relaxation of a molecule in our DFT code, with the learned potential PET-MAD choosing the steps (37 atoms): 52 s on 16 vCPUs (AMD EPYC).", "r²SCAN+rVV10 single point of a molecule in our DFT code, with a search for lower electronic states (37 atoms): 44 s on 16 vCPUs (AMD EPYC).", "r²SCAN+rVV10 search for saddles and their ends in our DFT code, with the learned potential PET-MAD choosing the steps (175 atoms): 20,835 s on 16 vCPUs (Intel Xeon).", "search for the lowest product with the learned potential PET-MAD and D3(BJ) (175 atoms): 1,103 s on 16 vCPUs (AMD EPYC).", "relaxations with the learned potential PET-MAD and D3(BJ) (165 atoms): 182 s on 16 vCPUs (Intel Xeon).", "r²SCAN+rVV10 relaxation of a molecule in our DFT code, with the learned potential PET-MAD choosing the steps, 2 runs (10 atoms): 24 to 78 s each on 8 vCPUs (AMD EPYC, Intel Xeon).", "r²SCAN+rVV10 single point of a molecule in our DFT code, with a search for lower electronic states, 2 runs (10 atoms): 23 to 29 s each on 8 vCPUs (AMD EPYC, AMD EPYC 9755).", "rev-vdW-DF2 single point in our DFT code, with a search for lower electronic states, 2 runs (138 to 165 atoms): 73 to 102 s each on 16 vCPUs (AMD EPYC).", "RPBE single point in our DFT code, with a search for lower electronic states, 2 runs (138 to 165 atoms): 124 to 128 s each on 16 vCPUs (AMD EPYC, Intel Xeon).", "HSE06-D3(BJ) single point in our DFT code, with a search for lower electronic states (165 atoms): 31 s on one H100.", "ωB97M-V single point in our DFT code, with a search for lower electronic states (165 atoms): 48 s on one H100.", "rev-vdW-DF2 single point of a molecule in our DFT code, with a search for lower electronic states (37 atoms): 24 s on 16 vCPUs (AMD EPYC).", "RPBE single point of a molecule in our DFT code, with a search for lower electronic states (37 atoms): 13 s on 16 vCPUs (AMD EPYC).", "HSE06-D3(BJ) single point of a molecule in our DFT code, with a search for lower electronic states (37 atoms): 13 s on one H200.", "rev-vdW-DF2 single point of a molecule in our DFT code, with a search for lower electronic states (10 atoms): 27 s on 8 vCPUs (AMD EPYC).", "RPBE single point of a molecule in our DFT code, with a search for lower electronic states (10 atoms): 12 s on 8 vCPUs (AMD EPYC).", "HSE06-D3(BJ) single point of a molecule in our DFT code, with a search for lower electronic states (10 atoms): 25 s on 8 vCPUs (AMD EPYC).", "HSE06-D3(BJ) single point in our DFT code, with a search for lower electronic states (138 atoms): 16 s on one H200.", "rev-vdW-DF2 single points on 5 structures in our DFT code, with a search for lower electronic states (175 atoms): 650 s on 16 vCPUs (Intel Xeon).", "RPBE single points on 5 structures in our DFT code, with a search for lower electronic states (175 atoms): 389 s on 16 vCPUs (AMD EPYC).", "HSE06-D3(BJ) single points on 5 structures in our DFT code, with a search for lower electronic states (175 atoms): 114 s on one H100.", "r²SCAN+rVV10 force constants by finite differences in our DFT code, 7 runs (37 to 175 atoms): 341 to 1,844 s each on 16 vCPUs (AMD EPYC, Intel Xeon).", "r²SCAN+rVV10 force constants by finite differences in our DFT code (10 atoms): 159 s on 8 vCPUs (AMD EPYC)."]}